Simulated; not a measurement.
{"formula": "SrPtAuAl5", "space_group": "Imm2", "property": "surface energy and work function", "of": {"face": "(1 0 0)", "termination": "SrPtAuAl5, with SrPtAuAl5 at 2.07 Å beneath it as cut"}, "method": {"name": "r²SCAN on a slab", "program": "dft", "known_error": "In our r²SCAN tests, work functions were 0.2 eV too low on average and up to 0.7 (37 faces of 16 crystals), and five elements' mean surface energies within 21% of measurement; compounds' are untested."}, "notes": ["The surface stress is rough: in our test on one face of a metal, it went from 0.8 to 1.9 N/m with the mesh and the thickness.", "The cut breaks 16.1 Al–Al (2.92 to 2.99 Å), 10.8 Sr–Al (3.43 to 3.50 Å), 5.4 Au–Al (2.69 Å), 5.4 Pt–Al (2.61 Å), 2.7 Sr–Au (3.29 Å) and 2.7 Sr–Pt (3.34 Å) bonds per nm², for the two new faces together.", "The slab is bare and stoichiometric. A learned potential (PET-OMat) chose its cut and starting positions, from which r²SCAN relaxed it. A reconstruction may have been missed, and no other thickness was tried.", "The values leave out spin–orbit coupling."], "values": {"surface_energy_J_per_m2": 1.23, "work_function_eV": 4.14, "tensile_surface_stress_averaged_over_directions_N_per_m": 1.6, "outer_atoms_move_out_from_slab_middle_A": {"Al": -0.04, "Au": -0.07, "Sr": 0.03, "Pt": -0.14}}, "structure": {"cell": {"a": 4.139, "b": 7.418, "c": 10.032}, "sites": [["Sr", "2a", 0, 0, 0], ["Pt", "2b", 0, 0.5, 0.239], ["Au", "2b", 0, 0.5, 0.755], ["Al", "2b", 0, 0.5, 0.0004], ["Al", "4d", 0, 0.1823, 0.6552], ["Al", "4d", 0, 0.1929, 0.3492]], "relaxed_in": "r²SCAN", "starting_structure": "a calculated one from the Open Quantum Materials Database", "slab": {"atoms": 40, "thickness_A": 10.3, "surface_cell": {"a": 7.42, "b": 10.03, "gamma": 90.0}}}, "ground_state": {"method": "r²SCAN", "program": "dft", "energy_above_hull_meV_per_atom": 13, "magnetic_order": "none"}, "run_times": {"this_property": ["The learned potential PET-OMat, first guess at the structure, which DFT may not use (8 atoms): 10 s on 4 vCPUs (AMD EPYC).", "The learned potential PET-OMat, screening and relaxations of candidate slabs, 3 runs (at most 112 atoms): from 24 s (1 face) to 4.3 min (13 faces) on 16 vCPUs, summing to 5.7 min.", "r²SCAN relaxation in a fixed cell, 4 runs (cell with vacuum): from 64 s (32 atoms, 25 k-points, 6 steps) to 3.2 min (48 atoms, 30 k-points, 5 steps) on 16 vCPUs (Intel Xeon), summing to 7.1 min.", "r²SCAN single point, 8 runs: from 31 s (8 atoms, 1,536 k-points) to 3.6 min (48 atoms, 63 k-points, cell with vacuum) on 16 vCPUs (Intel Xeon), summing to 11 min.", "Together these used 6.4 vCPU-hours.", "These runs were for 4 cuts of its faces together."]}}